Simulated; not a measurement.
{"formula": "AlNS2Cl4", "space_group": "Pnma", "property": "relaxed structure and formation energy", "method": {"name": "r²SCAN+rVV10", "program": "dft", "known_error": "On crystals of molecules or chains in our tests, it missed measured formation enthalpies by 0.07 eV per atom and volumes by 3% on average. Its competing phases and elements may have used any of our builds. Put on one zero, their energies agreed within 0.13 meV per atom in nine of ten, but about one magnetic run in fifty ended in another state."}, "notes": ["The hull is built from a list of measured and predicted phases of these elements, in the same method. Most of those were relaxed by a learned potential and then loosely by DFT, which in a few left the potential's cell as it was.", "The cohesive energy is relative to free atoms, and not to free molecules.", "A label such as S1 counts that element's sites, in the structure's order.", "The formation energy is relative to fcc Al, N₂ molecules, orthorhombic S₈ and Cl₂ molecules.", "Our list of phases has no other structure of this formula, so none was compared.", "In a crystal of molecules, the gap in r²SCAN+rVV10 was typically 35 to 45% narrower than by G₀W₀ in our tests."], "structure": {"cell": {"a": 10.635, "b": 7.108, "c": 10.781}, "sites": [["Al", "4c", 0.1059, 0.25, 0.2157], ["N", "4c", 0.15, 0.25, 0.716], ["S", "4c", 0.1178, 0.25, 0.8507], ["S", "4c", 0.1788, 0.25, 0.5803], ["Cl", "4c", 0.2714, 0.25, 0.1014], ["Cl", "4c", 0.4458, 0.25, 0.4077], ["Cl", "8d", 0.1047, 0.007, 0.3327]], "relaxed_in": "r²SCAN+rVV10", "before_relaxation": {"source": "a measured one from the Crystallography Open Database", "space_group": "Pnma", "cell": {"a": 10.908, "b": 7.291, "c": 11.069}, "sites": [["Al", "4c", 0.1072, 0.25, 0.201], ["N", "4c", 0.1463, 0.25, 0.7031], ["S", "4c", 0.1265, 0.25, 0.8339], ["S", "4c", 0.1652, 0.25, 0.5714], ["Cl", "4c", 0.2692, 0.25, 0.0928], ["Cl", "4c", 0.4517, 0.25, 0.4158], ["Cl", "8d", 0.1062, 0.0143, 0.314]]}}, "values": {"formation_energy_eV_per_atom": -0.878, "energy_above_hull_meV_per_atom": 123, "cohesive_energy_eV_per_atom": 3.37, "band_gap_eV": 2.3, "gap_is_direct": false, "least_direct_gap_eV": 2.33, "density_g_per_cm3": 2.01, "volume_Å3_per_atom": 25.47, "magnetic_order": "none", "dimensions_of_bonding": 0, "is_polar": false, "nearest_neighbours_Å": {"N–S": 1.49, "Al–Cl": 2.14}, "neighbours": {"Al": "4 Cl (2 at 2.14, 1 at 2.15 and 1 at 2.16 Å) [AlCl₄ tetrahedron]", "N": "2 S at 1.49 Å (179° apart)", "S1 and S2": "1 N at 1.49 Å", "Cl1, Cl2 and Cl3": "1 Al at 2.14 to 2.16 Å"}, "lowest_mixture_of_other_formulas": [{"formula": "AlCl3", "space_group": "C2/m", "share_of_atoms": 0.5, "formation_energy_eV_per_atom": -1.856, "structure_is_from": "the Materials Project"}, {"formula": "S2Cl2", "space_group": "Fdd2", "share_of_atoms": 0.25, "formation_energy_eV_per_atom": -0.269, "structure_is_from": "the Materials Project"}, {"formula": "N2", "space_group": "P4_2/mnm", "share_of_atoms": 0.125, "formation_energy_eV_per_atom": -0.047, "structure_is_from": "the Materials Project"}, {"formula": "S", "share_of_atoms": 0.125}], "energy_above_that_mixture_meV_per_atom": 123}, "measured": ["Measured at an unlisted temperature: a = 10.908 Å, b = 7.291 Å and c = 11.069 Å (Thewalt et al., Acta Crystallographica B 38, 1280, 1982; COD 2107195). The relaxed volume is 7.4% smaller. In the measured cell, the relaxed fractional coordinates put every atom within 0.22 Å of its measured place.", "Measured: volume 27.51 Å³/atom (diffraction)."], "notes_on_the_results": {"notes": ["DFT reaches this structure both by itself and after a learned potential has taken the relaxation's first steps. No distortion of lower symmetry was looked for, except any that an order of spins or orbitals brings, so the crystal may be unstable against one.", "Its volume ends 7% smaller than in the measured structure from which it began. The calculation leaves out thermal and zero-point expansion.", "The strongest bonds, judged by their lengths, form separate AlCl₄ and NS₂ groups, and the shortest contact between those is S–Cl at 3.16 Å.", "The relaxed crystal is itself among the listed phases, one from the Materials Project, and the Materials Project or the COD lists a sample in its space group.", "No moments survive from a start with parallel spins.", "The band gap is indirect, from a point near k = (0.33, 0, 0) to the zone-boundary point k = (0, 0.5, 0.5). The least direct gap lies at a point near k = (0.12, 0, 0). Here k is in the reciprocal axes of the conventional cell."]}, "run_times": {"relaxation_and_ground_state": ["The learned potential PET-MAD, first guess at the structure, which DFT may not use (32 atoms): 15 s on 4 vCPUs (Intel Xeon).", "r²SCAN+rVV10 single point, 2 runs (32 atoms, 12 k-points, spin-polarised): 8 to 15 s each on 16 vCPUs.", "r²SCAN+rVV10 relaxation, 3 runs (32 atoms): from 9 s (12 k-points, 6 steps) to 14 s (12 k-points, 9 steps) on 16 vCPUs (AMD EPYC), summing to 34 s.", "r²SCAN+rVV10 single point with band energies, 3 runs (32 atoms, 16 k-points): from 7 s (bands at 7 k-points) to 22 s (bands at 30 k-points) on 16 vCPUs, summing to 44 s.", "Together these used 28 vCPU-minutes."]}}